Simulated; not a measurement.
{"material": "amorphous Si₃₆Ge₂₈Te₃₆", "family": "selector and phase-change alloys", "design": {"base": "Te", "second": "Si", "second_percent": 36, "third": "Ge", "third_percent": 28, "fourth": null, "fourth_percent": 0}, "nominal_atomic_percent": {"Ge": 28.0, "Si": 36.0, "Te": 36.0}, "method": "One cell of this glass, which learned potentials quenched from the melt and DFT then relaxed. One cell's values scatter about the glass's. The melts were cooled under a load, which was chosen to bring six trial glasses near their measured densities. So fast a quench leaves more disorder than a real glass has, and the composition may really crystallise or unmix. VASP then calculated the cells in r²SCAN+rVV10 at one k-point, without spin. A cell counts as relaxed if no force is over 0.15 eV/Å. A learned potential proposes how the ions follow a strain or a field, and directions in which it slides are pinned. That can leave one cell's modulus a fifth too high. The moduli are Voigt's averages, an upper bound. Neighbours are counted within 0.4 Å of the sum of their covalent radii but not across four-membered rings, and their means are over the atoms. The mean bond length averages each kind of bond's median. The formation energy is from the elements' crystals and molecules, whose runs had their own cutoff and k-meshes, with no correction. The electrons' responses are plain r²SCAN's. The spectrum is of independent electrons on a finer mesh, with the empty bands raised by HSE06's shift. Tauc's line is fitted where α is 100,000 to 400,000 per cm. The index is at 1550 nm, from that spectrum alone. The index leaves out the defects' absorption, below the Tauc gap or under 0.25 eV in r²SCAN. A nearly gapless cell's index can be a fifth from the others'.", "check_against_measurements": {"summary": "Against measurements on chalcogenide films and glasses, this method's mean error, and its root-mean-square error in a change, were: density 3% low and 4% (32 cases, and 1 with no value); Young's modulus 14% low and 20% (32 cases); index 7% high and 11% (18 cases); dielectric constant κ 4% high and 24% (8 cases, and 2 with no value); Tauc gap 22% low and 29% (27 cases). Over amorphous materials of all sorts, they were 1% high and 2% for 50 bond lengths, and 1% high and 13% for 53 coordination numbers. Between like materials the Tauc gap did no better than predicting no change. There were too few cases to judge dielectric constant κ. No formation energy or thermal conductivity was compared.", "properties": {"density": {"bar": "met", "least_change_taken_as_resolved": "10%"}, "Young's modulus": {"bar": "missed, with an error in a change of 20%, against a bar of 13% and 44% for predicting no change", "least_change_taken_as_resolved": "22%"}, "refractive index": {"bar": "missed, with an error in a change of 11%, against a bar of 3.5% and 22% for predicting no change", "least_change_taken_as_resolved": "13%"}, "mean bond length": {"bar": "missed, with an error in a change of 2.7% among films, against a bar of 2% and 22% for predicting no change", "least_change_taken_as_resolved": "4%"}, "mean coordination number": {"bar": "missed, with an error in a change of 13% (15% among films), against a bar of 10% and 69% for predicting no change", "least_change_taken_as_resolved": "17%"}}, "failed": {"Tauc gap, between like materials": "an error in a change of 29%, against a bar of 9% and 24% for predicting no change"}}, "atoms_in_the_cell": {"Ge": 28, "Si": 36, "Te": 36}, "density_g_per_cm3": 4.498, "youngs_modulus_gpa": 44.376, "mean_coordination": 3.3, "mean_bond_length_angstrom": 2.499, "formation_energy_ev_per_atom": 0.096, "static_dielectric_constant": 17.177, "refractive_index": 4.046, "tauc_gap_ev": 0.642, "bulk_modulus_gpa": 30.23, "shear_modulus_gpa": 17.675, "electronic_dielectric_constant": 13.214, "hse06_gap_between_levels_at_gamma_ev": 0.831, "failures": [], "structure_from_the_learned_potential": {"cubic_cell_side_angstrom": 14.147, "positions_angstrom": {"Ge": [[8.903, 8.406, 8.807], [13.473, 8.772, 5.151], [1.691, 9.525, 5.448], [2.393, 12.606, 3.268], [10.336, 5.117, 13.444], [10.221, 8.126, 1.751], [11.318, 9.238, 12.569], [10.877, 13.416, 0.714], [0.116, 13.459, 2.592], [12.725, 2.696, 0.93], [4.16, 2.336, 7.197], [6.088, 0.32, 3.091], [14.134, 6.244, 13.828], [12.801, 11.95, 1.009], [10.983, 1.349, 1.92], [7.427, 0.389, 1.047], [3.835, 10.83, 2.15], [4.552, 7.09, 11.526], [1.887, 9.678, 9.427], [8.028, 11.883, 6.214], [5.824, 10.282, 0.053], [11.168, 0.336, 12.64], [4.111, 0.02, 9.942], [9.901, 8.03, 6.622], [12.286, 8.011, 7.138], [5.928, 3.36, 5.779], [12.23, 5.088, 0.85], [9.486, 10.035, 5.237]], "Si": [[8.822, 6.138, 5.644], [7.25, 10.006, 12.218], [8.95, 6.955, 0.084], [10.055, 4.879, 4.095], [8.521, 11.981, 12.394], [13.159, 13.862, 9.327], [7.491, 10.811, 1.786], [10.244, 10.349, 9.375], [6.697, 5.254, 2.742], [8.655, 9.217, 3.133], [8.308, 3.585, 3.153], [10.199, 3.062, 10.009], [10.62, 11.258, 11.478], [9.016, 8.371, 12.417], [11.352, 6.289, 2.73], [8.651, 12.52, 0.578], [9.088, 6.854, 10.642], [12.835, 5.932, 10.343], [10.725, 5.159, 11.057], [13.417, 7.118, 3.434], [5.632, 9.183, 10.7], [12.926, 8.236, 10.955], [11.353, 1.332, 4.234], [8.879, 2.242, 1.351], [7.349, 1.875, 4.503], [6.81, 6.069, 0.56], [5.982, 0.571, 13.359], [12.413, 9.486, 9.02], [7.323, 4.922, 7.029], [6.821, 4.292, 13.213], [11.905, 9.603, 0.747], [6.559, 8.694, 8.591], [1.7, 2.912, 9.396], [8.88, 3.233, 13.427], [12.297, 12.907, 11.342], [9.425, 1.669, 11.758]], "Te": [[3.256, 8.653, 3.571], [5.929, 10.321, 6.866], [2.179, 12.044, 5.809], [12.747, 5.58, 7.852], [7.047, 7.395, 4.176], [4.775, 2.807, 13.432], [11.906, 10.693, 4.385], [12.124, 2.031, 8.69], [0.872, 1.619, 1.494], [9.261, 0.415, 5.325], [14.142, 8.458, 1.333], [7.427, 0.005, 11.224], [6.008, 11.835, 3.623], [11.911, 3.576, 5.146], [1.931, 5.104, 1.094], [0.989, 4.858, 10.906], [1.175, 8.552, 11.655], [0.945, 5.276, 3.687], [9.68, 12.498, 8.25], [8.225, 2.96, 8.347], [12.723, 2.393, 12.494], [2.34, 8.012, 7.494], [1.632, 3.009, 6.871], [5.484, 6.488, 7.778], [4.486, 12.778, 13.629], [0.015, 12.217, 12.923], [6.794, 5.524, 10.947], [4.708, 13.984, 7.341], [14.128, 11.304, 8.549], [3.877, 11.049, 10.431], [4.252, 2.997, 9.76], [13.291, 14.113, 4.991], [3.554, 0.842, 3.269], [1.324, 0.579, 10.394], [4.583, 4.422, 3.773], [4.854, 7.611, 0.092]]}}, "structure_relaxed_by_dft": {"cubic_cell_side_angstrom": 14.127, "positions_angstrom": {"Ge": [[8.867, 8.398, 8.805], [13.383, 8.996, 5.114], [1.689, 9.595, 5.403], [2.369, 12.675, 3.361], [10.35, 5.124, 13.418], [10.207, 8.127, 1.794], [11.274, 9.2, 12.546], [10.845, 13.331, 0.661], [0.079, 13.419, 2.607], [12.658, 2.693, 1.018], [4.263, 2.271, 7.186], [6.069, 0.349, 3.126], [0.201, 6.063, 13.965], [12.762, 11.866, 1.014], [10.958, 1.243, 1.941], [7.352, 0.414, 1.039], [3.636, 11.002, 1.987], [4.564, 7.025, 11.445], [1.903, 9.544, 9.345], [7.836, 11.963, 6.21], [5.695, 10.156, 0.027], [11.226, 0.3, 12.599], [4.143, 0.085, 9.999], [9.853, 8.136, 6.587], [12.228, 8.13, 7.087], [6.014, 3.349, 5.787], [12.241, 5.092, 0.867], [9.322, 10.143, 5.234]], "Si": [[8.913, 6.155, 5.642], [7.23, 9.952, 12.23], [8.967, 6.958, 0.097], [10.167, 4.835, 4.133], [8.476, 11.951, 12.386], [13.067, 13.739, 9.191], [7.398, 10.763, 1.726], [10.176, 10.364, 9.403], [6.773, 5.216, 2.742], [8.603, 9.25, 3.123], [8.406, 3.575, 3.162], [10.233, 3.071, 9.997], [10.602, 11.253, 11.498], [8.98, 8.333, 12.376], [11.373, 6.291, 2.751], [8.575, 12.511, 0.579], [9.07, 6.81, 10.614], [12.771, 5.936, 10.197], [10.724, 5.153, 11.029], [13.367, 7.25, 3.494], [5.63, 9.151, 10.69], [12.844, 8.215, 10.89], [11.33, 1.225, 4.266], [8.882, 2.211, 1.347], [7.43, 1.864, 4.514], [6.866, 6.004, 0.552], [5.95, 0.63, 13.291], [12.36, 9.552, 8.994], [7.402, 4.926, 7.013], [6.887, 4.255, 13.175], [11.909, 9.52, 0.735], [6.516, 8.686, 8.565], [1.55, 2.812, 9.235], [8.939, 3.186, 13.396], [12.339, 12.831, 11.295], [9.487, 1.631, 11.723]], "Te": [[3.241, 8.817, 3.46], [5.812, 10.217, 6.788], [2.307, 12.054, 5.908], [12.484, 5.624, 7.7], [7.073, 7.366, 4.187], [4.748, 2.917, 13.406], [11.719, 10.882, 4.391], [12.155, 2.114, 8.666], [0.829, 1.671, 1.632], [9.287, 0.469, 5.534], [0.063, 8.416, 1.31], [7.453, 0.021, 11.19], [5.872, 11.853, 3.535], [12.17, 3.489, 4.869], [1.845, 4.951, 1.606], [0.991, 4.918, 10.608], [1.129, 8.483, 11.602], [1.06, 5.715, 4.209], [9.549, 12.498, 8.291], [8.171, 2.968, 8.457], [12.741, 2.417, 12.537], [2.264, 7.89, 7.341], [1.711, 2.74, 6.696], [5.507, 6.434, 7.748], [4.492, 12.791, 13.375], [0.046, 12.174, 12.93], [6.792, 5.487, 10.89], [4.988, 13.941, 7.453], [0.049, 11.272, 8.502], [3.834, 10.96, 10.477], [4.138, 2.993, 9.733], [13.296, 14.007, 5.043], [3.552, 0.954, 3.402], [1.281, 0.475, 10.248], [4.654, 4.336, 3.761], [4.796, 7.362, 0.073]]}}, "run_times": ["melt and quench on a learned NEP in LAMMPS, and an anneal on PET-MAD-S 1.6, 6 runs (100 atoms): 758 to 1,044 s each on 4 vCPUs (AMD EPYC, Intel Xeon).", "r²SCAN+rVV10 relaxation in VASP, 6 runs (100 atoms): 203 to 1,253 s each on 16 vCPUs (AMD EPYC, Intel Xeon).", "r²SCAN response to a field in VASP, 4 runs (100 atoms): 1,338 to 3,678 s each on 16 vCPUs (AMD EPYC, Intel Xeon).", "r²SCAN+rVV10 force constants in VASP, 4 runs (100 atoms): 318 to 636 s each on 16 vCPUs (AMD EPYC, Intel Xeon).", "r²SCAN+rVV10 elastic constants in VASP, 6 runs (100 atoms): 585 to 1,169 s each on 16 vCPUs (AMD EPYC, Intel Xeon).", "HSE06 levels in VASP, 4 runs (100 atoms): 122 to 174 s each on 16 vCPUs (AMD EPYC, Intel Xeon).", "r²SCAN optical spectrum in VASP, 4 runs (100 atoms): 281 to 521 s each on 16 vCPUs (AMD EPYC, Intel Xeon)."]}